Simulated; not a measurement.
{"formula": "CaGe2O5", "space_group": "P-1", "property": "point defect", "of": {"defect": "Cl on O's site", "site": ["O", "2i", 0.3777, 0.2346, 0.0656]}, "method": {"name": "r²SCAN supercell at one k-point, searched from several starting structures in PBEsol, relaxed in VASP, given its energies by single points in our DFT code, corrected for its size, and set against HSE06's band edges", "program": "VASP 6.6.1 for the supercells' structures, with our DFT code for their energies, our DFT code for the band edges and the permittivity, and pydefect 0.10.1 for the correction", "known_error": "Twenty donors' levels were 0.15 eV from measured ones on average, but the seven deeper than 0.1 eV were 0.4 off and the worst 1.4; formation energies were 0.5 eV off for Schottky and Frenkel pairs, nearly all in halides, and a like calculation of neutral oxygen vacancies was 0.8 eV off. All those tests but the oxygen vacancies' had VASP's energies for the supercells, and not our DFT code's. The cells weren't relaxed again in our DFT code, which would usually change the energies only slightly."}, "notes": ["The remaining notes are on the crystal's structure and ground state.", "The gap in r²SCAN is typically 20 to 30% too narrow, by our tests."], "caution": "Some of these results are doubtful; see the notes after them.", "values": {"host_band_gap_eV": 4.62, "stable_charges": null, "transition_levels": [{"charges": "+1/0", "above_valence_band_eV": null, "below_conduction_band_eV": null}, {"charges": "0/-1", "above_valence_band_eV": null, "below_conduction_band_eV": null}], "formation_energy_with_fermi_level_at_valence_band_top_eV": {"+1": -0.85, "0": null, "-1": 6.89}, "formation_energy_with_fermi_level_in_mid_gap_eV": 1.46, "growth_for_these_energies": {"favours_the_defect": "most", "chemical_potentials_from_elements_at_0_K_eV": {"Cl": -1.79, "O": -2.73}, "in_equilibrium_with": ["elemental Ge", "solid CaCl₂ from the Materials Project", "solid GeO₂ from the Materials Project"]}, "unpaired_electrons": {"+1": 0, "0": 1, "-1": 0}}, "structure": {"cell": {"a": 5.424, "b": 5.536, "c": 6.882, "alpha": 105.19, "beta": 101.96, "gamma": 106.73}, "sites": [["Ca", "2i", 0.3387, 0.6807, 0.2308], ["Ge", "1a", 0, 0, 0], ["Ge", "1b", 0, 0, 0.5], ["Ge", "2i", 0.3113, 0.6807, 0.7421], ["O", "2i", 0.068, 0.9299, 0.2459], ["O", "2i", 0.0787, 0.6851, 0.8849], ["O", "2i", 0.2597, 0.3571, 0.5812], ["O", "2i", 0.3, 0.8867, 0.589], ["O", "2i", 0.3777, 0.2346, 0.0656]], "relaxed_in": "r²SCAN", "starting_structure": "a measured one from the Crystallography Open Database"}, "ground_state": {"method": "r²SCAN", "program": "our DFT code", "energy_above_hull_meV_per_atom": 0, "magnetic_order": "none"}, "notes_on_the_results": {"notes": ["Charges from +1 to −1 were calculated, in a supercell of 80 atoms whose images lie 9.9 Å apart. There, at one mean-value k-point, away from Γ, VASP relaxed twelve defect structures with PBEsol, and then, with r²SCAN, the best at each charge that the defect held. A relaxation stops, often at its first step in the second functional, once it is predicted to gain under 4 meV more in the first or 8 meV in the second, and that gain is counted. One that runs out of steps may have up to 50 meV left. The size correction (after Kumagai and Oba) uses a static permittivity of 10.7 to 12.1 by axis. Of three sites it is on the one that is lowest at a charge of +1, by 0.77 and 0.84 eV in PBEsol. Its other charges were started only there, and on another site its levels may differ. Of the five sites that O has, only three were calculated.", "Aligned by the mean electrostatic potential, HSE06's valence-band top lies 0.84 eV below r²SCAN's, and its conduction-band bottom 0.33 eV above r²SCAN's, whose gap is 3.46 eV with the supercell's settings. Unless it is said below, a deep level stays put while those edges move, so its depth changes by that edge's shift.", "The formation energies and levels are from single points in our DFT code with r²SCAN, at the same k-point, on the structures that VASP relaxed: the perfect cell's and the defect's at charges of +1, 0 and −1, and also as the trapped electron distorts it. The elements' energies are our DFT code's too, as the chemical potentials are. The structures, the spins, the orbitals that decide which states count and the relaxation that follows a capture are VASP's. So are r²SCAN's own gap and band edges above.", "The charges' crossing (+1/−1) lies 3.87 eV above the valence-band top.", "At a charge of +1, it has 2 Ge at 2.21 to 2.50 Å, 1 O at 2.68 Å and 2 Ca at 2.71 Å, where O had 2 Ge at 1.76 to 1.97 Å, 2 Ca at 2.52 to 2.85 Å and 1 O at 2.61 Å, and lies 0.3 Å off the site. At a charge of −1, it has 2 Ge at 2.31 to 2.81 Å, 2 Ca at 2.72 Å and 3 O at 2.74 to 2.78 Å, where O had 2 Ge at 1.76 to 1.97 Å, 2 Ca at 2.52 to 2.85 Å and 3 O at 2.61 to 2.78 Å, and one Ge atom has moved 1.1 Å away from the defect's site. At a charge of 0 the defect has the localised electron. 36% of its orbital is on one Ge, with 53% in all on five O nearby. The Ge's 3 bonds to O, of 1.74 Å, lengthen by 0.07 Å, and its bond to Cl, of 2.21 Å, lengthens by 0.39 Å. The Ge moves 0.54 Å relative to those neighbours.", "The following capture's numbers are only for information, and aren't settled, since the energy of one of its two charges isn't. At a charge of 0 the defect can capture a hole from the valence-band top, which frees 3.79 eV. The atoms then move, by 4.9 amu^½ Å in mass-weighted distance, and give 1.92 eV to phonons, so the emission peaks at 1.86 eV. Of that relaxation, 0.34 eV is the correction for the cell's size, mostly for the ions' polarisation beyond it. The motion and its forces are only those within the cell. By the forces that set off that motion, the phonons' mean energy is 54 meV, and so the Huang–Rhys factor is 36. That makes the band 0.76 eV wide at half its height in the cold, and 0.86 eV at 300 K. The two states' parabolas cross 0.45 eV up, which is the classical barrier to capture without light. Any error in HSE06's gap passes into these energies.", "At a charge of 0 the electron is loosely trapped. In our tests such ones came out up to 1.1 eV deeper than in HSE06, so that charge's energy and levels aren't settled.", "These numbers aren't settled, and are only for information. The charges that came out stable are +1, 0 and −1. With the Fermi level at the valence-band top, the formation energy came out at 2.94 eV at a charge of 0. A localised carrier's energy is from an orbital of the distorted cell without it, and moves with its band edge from r²SCAN to HSE06. Counted from the valence-band top, the runs put the level (+1/0) at 3.79 eV and the level (0/−1) at 3.95 eV.", "Cl₂ and O₂ are taken as no richer than at 1000 K and 1 bar, and all else is at 0 K. With the Fermi level less than 0.85 eV above the valence-band top its energy is below zero, so it would form until it had pushed the Fermi level back.", "Only the nearest neighbours are listed, so longer bonds may be left out. HSE06 often makes so wide a gap too narrow, by a few tenths of an eV or, in the widest, by over 2 eV, so levels may lie further from one edge or both than is given, and one just inside the true gap may be missed. The edges' error also passes into the formation energies of charged states, and of those with a shallow or localised carrier.", "Another form of this crystal is 2 meV per atom lower, so this one may be unstable to a distortion that this supercell can't hold."]}, "run_times": {"this_property": ["Our DFT code, r²SCAN single point, 6 runs: from 7 s (16 atoms, 60 k-points) to 67 s (80 atoms, 1 k-point, charged cell) on 4 vCPUs, summing to 3.8 min.", "Our DFT code, HSE06 single point with band energies (16 atoms, 36 k-points, bands at 1 k-point): 27 s on 16 vCPUs (AMD EPYC).", "Our DFT code, r²SCAN single point with band energies (16 atoms, 120 k-points, bands at 4 k-points): 8 s on 16 vCPUs (AMD EPYC).", "Our DFT code, r²SCAN single point with band energies (16 atoms, 120 k-points, bands at 15 k-points): 30 s on 4 vCPUs (Intel Xeon).", "Our DFT code, r²SCAN DFPT Γ-point phonons, permittivity and Born charges with their ground state (16 atoms, 60 k-points, 60-point k-mesh for the density and further k-points of its own for the field's response): 38 s on 16 vCPUs (AMD EPYC).", "pydefect, finite-size charge corrections, 16 runs: 2 to 4 s each on 4 vCPUs, summing to 42 s.", "Its runs, timed or not, include those on the perfect crystal, and any on an element, but not those behind its hull of competing phases."]}}